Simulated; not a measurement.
{"material": "amorphous SiO₂/largely crystalline HfO₂ with an oxide layer of 75% Ba and 25% V", "family": "dipole layers between amorphous silica and largely crystalline hafnia", "design": {"dopant": "V", "codopant": "Ba", "share": 75}, "added_cations_1e14_per_cm2": {"Ba": 5.44, "V": 1.81}, "method": "Learned potentials made this structure. NEP89 quenched the two films, and PET-MAD relaxed them, and then, with every mass set to 25 u, melted the middle of the stack at 5000 K, held it at 3200 K for 4.5 ps, cooled it to 1400 K in 9 ps and then to 100 K, and relaxed it. r²SCAN at 500 eV (PAW, Γ point, dipole correction) then relaxed it for up to 12 steps, towards 0.12 eV/Å. Atoms tagged 0 stayed where the potentials put them, and those tagged 2 moved as one body. The undoped stacks' and crystalline oxides' values were calculated beforehand in the DFT code, with the same PAW files. A threshold shift is the vacuum step of a blank, which is the same stack with a layer of HfO₂, less this stack's.", "check_against_measurements": "This method missed its check: for six elements, differences between mean shifts were 0.32 V off, where 0.25 was allowed and predicting no change gives 0.44. That supports a large change's direction, and not its size. The other quantities are unchecked. No measured shift was compared for Ba. No measured shift was compared for V.", "limits": "There is no silicon channel, gate metal or fixed charge, and the layer was put at the interface by hand. The potentials have no explicit long-range electrostatics. PET-MAD's energies favour large dipoles more than r²SCAN's do, so it probably exaggerates differences between layers. The slab's free faces can set its gap. The melt's height is fixed by an assumed volume for each oxide, which the added thickness mostly repeats.", "note": "This is one small glass. Its step scatters from glass to glass by 0.6 to 1.2 V, depending on the layer, so only the mean of many is a prediction. A state's shares are as the DFT code divides it among the atoms, and another division would give other shares.", "zero_of_the_shifts": "The blank only adds HfO₂ to HfO₂, which should shift nothing, yet its vacuum step lies 0.26 ± 0.05 V from that of the stack with no layer, for an unknown cause. So the zero of these shifts is unsure by about that much, and those from the blank were mostly more negative than the measured ones.", "threshold_shift_of_all_cells_V": {"mean": -1.229, "standard_error": 0.091, "cells": 128, "mean_from_the_stack_with_no_layer": -0.965}, "r2SCAN": {"vacuum_step_hafnia_less_silica_eV": 0.177, "slab_gap_eV": 2.684, "highest_filled_state_shares": {"O": 0.95, "Si": 0.0, "Hf": 0.04, "Ba": 0.0, "V": 0.0}, "lowest_empty_state_shares": {"O": 0.28, "Si": 0.0, "Hf": 0.03, "Ba": 0.01, "V": 0.68}, "threshold_shift_V": -1.547, "largest_force_left_eV_per_angstrom": 0.466, "dopants": {"Ba": {"effective_coordination_number": 5.65, "oxygen_bond_angstrom": 2.73, "share_of_its_oxygens_on_Si": 0.53, "share_of_its_oxygens_on_Hf": 0.43}, "V": {"effective_coordination_number": 3.91, "oxygen_bond_angstrom": 1.725, "share_of_its_oxygens_on_Si": 0.0, "share_of_its_oxygens_on_Hf": 0.62}}, "Si_O_Si_bridges": 44, "oxygens_on_one_Si": 8, "O_O_bonds": 0}, "structure_from_the_learned_potentials": {"cell_angstrom": [10.5, 10.5, 30.0], "elements": "O O Si O O O O Si Si O O Si O O O Si O O Si Si Si O O Si O O O Si O O Si Si O O O O O Si Si O O O Si Si O O Si O O Si O O O O O O O O O Si O Si Si O O O O Si Si O O Si Hf O O O Hf Hf O O O Hf O Hf O Hf Hf O O Hf Hf O O O O Hf O O O O Hf Hf O Hf Hf O O O O O O O O O Hf Hf Hf Hf O O O O O Hf O O Hf O O O O Hf O O O Hf Hf O O O Hf O O O Ba O O O O Ba Ba O Ba O O O Ba O V O V Ba O", "tags": "1000101110101100011011011111001100111011010100010001010111100101000010001122121211112122222221222112121221121122111212221221111111121222112212211111111111111111111", "positions_angstrom": [[9.614, 1.969, 11.236], [0.514, 7.755, 8.146], [7.578, 5.099, 6.184], [5.448, 2.96, 7.539], [0.074, 9.923, 10.881], [6.96, 9.418, 5.967], [1.077, 5.546, 13.235], [9.062, 3.072, 12.371], [2.551, 0.633, 9.518], [1.35, 4.02, 5.6], [1.186, 9.509, 13.339], [0.034, 3.964, 6.584], [1.202, 1.49, 9.597], [4.729, 9.25, 12.363], [3.249, 5.728, 5.83], [6.077, 6.374, 8.438], [7.47, 6.648, 5.611], [9.936, 6.192, 9.862], [10.299, 0.944, 10.212], [3.808, 7.034, 6.594], [6.226, 1.858, 12.2], [7.373, 3.004, 12.132], [5.039, 7.69, 5.766], [6.376, 9.499, 12.306], [1.909, 3.955, 11.218], [6.924, 9.748, 10.753], [5.773, 1.46, 10.665], [2.93, 4.941, 10.344], [6.71, 7.757, 7.871], [0.316, 5.029, 7.776], [5.933, 0.102, 9.761], [3.677, 9.395, 11.127], [4.504, 6.445, 7.968], [2.979, 3.756, 7.671], [6.704, 0.47, 12.967], [2.927, 0.336, 11.077], [9.361, 2.709, 13.868], [4.164, 3.02, 8.496], [10.064, 5.989, 12.759], [7.148, 8.277, 12.893], [4.05, 3.232, 5.348], [2.109, 5.95, 9.384], [5.555, 2.891, 5.932], [0.946, 8.845, 11.918], [9.461, 0.794, 8.778], [3.743, 1.508, 8.904], [9.966, 0.881, 7.249], [4.662, 9.553, 9.797], [0.534, 10.145, 6.936], [2.902, 4.169, 6.08], [2.411, 9.718, 8.676], [6.328, 6.403, 10.007], [6.595, 4.036, 5.42], [4.944, 2.397, 13.01], [0.008, 2.388, 6.972], [5.365, 4.085, 15.041], [2.967, 3.846, 13.789], [3.48, 5.626, 11.795], [10.409, 7.552, 12.06], [0.559, 6.25, 8.787], [9.084, 4.483, 6.019], [4.298, 3.081, 14.354], [1.488, 8.949, 7.59], [4.192, 4.043, 9.778], [8.576, 0.774, 6.439], [6.12, 1.372, 5.757], [6.996, 5.216, 7.72], [7.029, 0.372, 6.693], [2.312, 4.718, 12.624], [2.605, 8.134, 6.704], [6.599, 0.377, 8.318], [6.583, 7.89, 6.247], [1.693, 1.984, 19.381], [3.003, 9.111, 21.057], [6.518, 5.584, 24.644], [1.599, 0.336, 22.838], [4.295, 3.86, 20.481], [2.71, 9.083, 23.12], [3.86, 2.145, 15.616], [9.376, 3.835, 22.64], [5.533, 5.688, 20.664], [9.631, 7.293, 20.555], [0.521, 0.333, 18.981], [9.696, 3.808, 20.433], [4.076, 2.086, 24.609], [1.713, 9.187, 19.484], [0.124, 0.333, 24.226], [4.129, 0.337, 22.644], [9.324, 2.086, 24.6], [2.713, 2.086, 23.129], [7.96, 5.584, 23.117], [9.323, 5.589, 24.596], [6.519, 9.079, 24.645], [5.514, 8.995, 20.684], [1.267, 2.084, 24.652], [5.374, 0.331, 24.229], [4.126, 3.833, 22.645], [0.303, 2.057, 20.898], [3.014, 0.279, 19.036], [6.845, 3.832, 22.838], [4.227, 7.306, 20.482], [5.373, 7.331, 24.223], [8.989, 6.316, 13.876], [5.374, 3.832, 24.23], [7.962, 2.083, 23.122], [8.222, 5.547, 21.008], [0.164, 5.612, 20.396], [1.596, 3.834, 22.839], [3.05, 5.519, 20.881], [5.509, 2.103, 20.634], [9.374, 7.333, 22.633], [6.846, 0.333, 22.835], [8.138, 7.32, 19.144], [4.943, 7.836, 15.89], [6.968, 2.027, 19.167], [0.121, 3.834, 24.228], [7.024, 9.141, 19.319], [2.71, 5.586, 23.123], [1.266, 5.587, 24.646], [9.378, 0.338, 22.638], [0.676, 8.591, 16.167], [4.124, 7.332, 22.639], [6.519, 2.08, 24.649], [4.439, 0.32, 20.486], [8.25, 0.326, 19.013], [8.228, 3.883, 18.972], [9.614, 0.367, 20.539], [0.422, 3.396, 18.77], [2.988, 2.143, 20.987], [0.262, 9.076, 20.914], [0.219, 7.869, 18.762], [0.121, 7.334, 24.22], [8.202, 9.149, 20.972], [1.593, 7.334, 22.828], [4.076, 9.082, 24.595], [7.96, 9.083, 23.115], [4.85, 3.427, 17.062], [5.676, 3.972, 18.928], [6.844, 7.333, 22.827], [1.268, 9.081, 24.645], [7.041, 5.562, 19.333], [9.325, 9.085, 24.59], [4.074, 5.587, 24.6], [6.536, 2.419, 17.173], [8.559, 4.121, 15.913], [5.787, 0.266, 18.923], [8.252, 2.086, 20.914], [9.429, 4.64, 11.978], [4.1, 5.453, 17.083], [1.672, 5.528, 18.214], [8.63, 8.112, 9.744], [6.739, 5.787, 17.011], [2.87, 9.658, 15.282], [5.615, 7.419, 18.674], [8.531, 8.647, 16.796], [2.962, 7.679, 18.942], [6.399, 5.779, 12.465], [2.405, 8.38, 11.241], [5.288, 6.702, 17.056], [9.945, 6.2, 16.766], [9.972, 7.839, 17.133], [9.14, 9.11, 14.315], [3.297, 3.222, 18.6]]}, "structure_after_r2SCAN": {"cell_angstrom": [10.5, 10.5, 30.0], "elements": "O O Si O O O O Si Si O O Si O O O Si O O Si Si Si O O Si O O O Si O O Si Si O O O O O Si Si O O O Si Si O O Si O O Si O O O O O O O O O Si O Si Si O O O O Si Si O O Si Hf O O O Hf Hf O O O Hf O Hf O Hf Hf O O Hf Hf O O O O Hf O O O O Hf Hf O Hf Hf O O O O O O O O O Hf Hf Hf Hf O O O O O Hf O O Hf O O O O Hf O O O Hf Hf O O O Hf O O O Ba O O O O Ba Ba O Ba O O O Ba O V O V Ba O", "tags": "1000101110101100011011011111001100111011010100010001010111100101000010001122121211112122222221222112121221121122111212221221111111121222112212211111111111111111111", "positions_angstrom": [[9.557, 1.801, 11.225], [0.514, 7.755, 8.146], [7.578, 5.099, 6.184], [5.448, 2.96, 7.539], [0.116, 9.844, 10.789], [6.96, 9.418, 5.967], [1.04, 5.55, 13.235], [9.103, 3.033, 12.256], [2.567, 0.623, 9.532], [1.35, 4.02, 5.6], [1.198, 9.664, 13.233], [0.034, 3.964, 6.584], [1.212, 1.471, 9.614], [4.854, 9.322, 12.386], [3.249, 5.728, 5.83], [6.077, 6.374, 8.438], [7.47, 6.648, 5.611], [9.969, 6.17, 9.897], [10.318, 0.867, 10.183], [3.808, 7.034, 6.594], [6.229, 2.078, 12.038], [7.436, 3.146, 12.033], [5.039, 7.69, 5.766], [6.494, 9.72, 12.367], [1.891, 3.964, 11.146], [6.976, 9.901, 10.784], [5.821, 1.594, 10.527], [2.94, 4.959, 10.324], [6.71, 7.757, 7.871], [0.316, 5.029, 7.776], [5.954, 0.163, 9.762], [3.759, 9.414, 11.161], [4.504, 6.445, 7.968], [2.979, 3.756, 7.671], [6.645, 0.752, 12.932], [2.991, 0.347, 11.083], [9.406, 2.541, 13.739], [4.164, 3.02, 8.496], [10.079, 5.934, 12.538], [7.463, 8.685, 13.008], [4.05, 3.232, 5.348], [2.121, 5.972, 9.358], [5.555, 2.891, 5.932], [0.985, 8.836, 11.901], [9.461, 0.794, 8.778], [3.743, 1.508, 8.904], [9.966, 0.881, 7.249], [4.719, 9.576, 9.817], [0.534, 10.145, 6.936], [2.902, 4.169, 6.08], [2.411, 9.718, 8.676], [6.315, 6.434, 10.008], [6.595, 4.036, 5.42], [4.876, 2.652, 12.686], [0.008, 2.388, 6.972], [5.294, 4.463, 14.564], [2.796, 3.77, 13.745], [3.427, 5.629, 11.797], [10.512, 7.516, 11.997], [0.559, 6.25, 8.787], [9.084, 4.483, 6.019], [4.316, 3.249, 14.09], [1.488, 8.949, 7.59], [4.195, 4.06, 9.758], [8.576, 0.774, 6.439], [6.12, 1.372, 5.757], [6.996, 5.216, 7.72], [7.029, 0.372, 6.693], [2.241, 4.713, 12.57], [2.605, 8.134, 6.704], [6.599, 0.377, 8.318], [6.583, 7.89, 6.247], [2.179, 2.414, 18.798], [3.506, 9.527, 20.457], [7.018, 6.016, 24.053], [2.099, 0.768, 22.247], [4.757, 4.288, 19.932], [3.21, 9.515, 22.529], [4.245, 2.295, 15.4], [9.876, 4.267, 22.048], [6.027, 6.154, 20.086], [10.135, 7.721, 19.994], [1.004, 0.759, 18.395], [10.187, 4.236, 19.858], [4.576, 2.518, 24.017], [2.188, 9.616, 18.915], [0.624, 0.765, 23.634], [4.629, 0.769, 22.053], [9.824, 2.518, 24.008], [3.213, 2.518, 22.538], [8.46, 6.016, 22.525], [9.823, 6.021, 24.004], [7.02, 9.511, 24.053], [6.01, 9.397, 19.99], [1.767, 2.516, 24.061], [5.875, 0.762, 23.638], [4.626, 4.265, 22.054], [0.796, 2.497, 20.304], [3.5, 0.704, 18.446], [7.345, 4.264, 22.246], [4.726, 7.75, 19.872], [5.873, 7.763, 23.631], [8.823, 6.088, 13.491], [5.874, 4.264, 23.639], [8.462, 2.515, 22.531], [8.709, 5.983, 20.417], [0.66, 6.025, 19.832], [2.096, 4.266, 22.248], [3.537, 5.956, 20.272], [5.986, 2.493, 20.074], [9.874, 7.765, 22.042], [7.346, 0.764, 22.244], [8.725, 7.677, 18.493], [5.254, 8.033, 15.222], [7.443, 2.465, 18.633], [0.621, 4.266, 23.636], [7.574, 9.607, 18.582], [3.21, 6.018, 22.531], [1.766, 6.018, 24.055], [9.878, 0.77, 22.046], [0.644, 9.34, 15.881], [4.624, 7.763, 22.047], [7.019, 2.512, 24.057], [4.948, 0.708, 19.889], [8.772, 0.831, 18.407], [8.72, 4.325, 18.391], [10.107, 0.797, 19.958], [0.886, 3.816, 18.144], [3.462, 2.581, 20.404], [0.77, 9.518, 20.359], [0.687, 8.274, 18.217], [0.621, 7.765, 23.628], [8.708, 9.564, 20.3], [2.093, 7.766, 22.236], [4.576, 9.514, 24.003], [8.46, 9.515, 22.523], [5.3, 3.834, 16.611], [6.184, 4.366, 18.427], [7.344, 7.765, 22.236], [1.768, 9.513, 24.053], [7.52, 5.993, 18.772], [9.825, 9.516, 23.999], [4.574, 6.018, 24.009], [7.023, 2.861, 16.61], [9.166, 4.38, 15.683], [6.292, 0.708, 18.304], [8.746, 2.534, 20.335], [9.738, 4.451, 11.802], [4.515, 5.864, 16.735], [2.065, 6.012, 17.639], [8.538, 8.025, 9.915], [7.103, 6.012, 16.355], [3.137, 9.95, 15.039], [6.151, 7.798, 18.029], [8.538, 9.22, 16.562], [3.459, 8.158, 18.289], [6.329, 6.194, 12.823], [2.501, 8.394, 11.295], [5.728, 7.037, 16.481], [10.22, 6.801, 16.165], [10.072, 8.352, 16.772], [9.257, 10.474, 14.313], [3.775, 3.654, 18.075]]}, "run_times": ["melt and quench of 2 cells with the learned potential PET-MAD, 64 runs (163 atoms): 2,195 to 5,053 s each on 4 vCPUs (AMD EPYC, Intel Xeon).", "r²SCAN relaxation, 128 runs (163 atoms): 127 to 901 s each on 16 vCPUs (AMD EPYC, Intel Xeon).", "HSE06 single point, 4 runs (163 atoms): 440 to 866 s each on 16 vCPUs (AMD EPYC, Intel Xeon)."]}